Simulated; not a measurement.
{"formula": "CuIn5Te8", "space_group": "P-42m", "property": "electronic permittivity and Born charges", "method": {"name": "HSE06 perturbation theory, with the ions held, on the structure from r²SCAN+rVV10", "program": "dft", "known_error": "In our tests of HSE06 on 19 crystals without moments, the electronic permittivity was typically 2% from the measured one, and at worst 35% too low."}, "notes": ["The structure's stability wasn't tested in HSE06.", "The values leave out spin–orbit coupling.", "The remaining notes are on the crystal's structure and ground state.", "r²SCAN+rVV10 puts Cu's and Ag's filled d levels too high, so such a compound's gap is typically 0.6 to 1.1 eV too narrow, and can close.", "With spin–orbit coupling a gap in r²SCAN+rVV10 is usually too narrow, so it needn't be nearer the real one than the gap without."], "caution": "Some of these results are doubtful; see the notes after them.", "values": {"electronic_permittivity": null, "refractive_index": null, "principal_refractive_indices": null, "birefringence": null, "reflectance_below_the_gap": null, "electronic_polarisability_Å3_per_formula_unit": null, "electronic_permittivity_tensor": null, "born_charges_e": null}, "structure": {"cell": {"a": 6.21, "c": 12.395}, "sites": [["Cu", "1a", 0, 0, 0], ["In", "1b", 0.5, 0.5, 0.5], ["In", "4m", 0, 0.5, 0.2382], ["Te", "4n", 0.2244, 0.2244, 0.3845], ["Te", "4n", 0.258, 0.258, 0.8984]], "relaxed_in": "r²SCAN+rVV10", "starting_structure": "a guess, made by putting other elements into another crystal's structure, and relaxing or resizing it with learned potentials"}, "ground_state": {"method": "r²SCAN+rVV10", "program": "dft", "energy_above_hull_meV_per_atom": 7, "magnetic_order": "none"}, "notes_on_the_results": {"notes": ["Those differ slightly, which adds to the error of any difference between the runs, and can by itself fail a check.", "The numbers that follow are only as calculated, and are too unsure to count as results. The response to a field didn't converge with the k-points of our usual mesh, and no finer one was run.", "Electronic permittivity ε∞, with the ions held: 8.25 in the plane of a and b and 8.40 along c, with a mean of 8.30. Well below the gap and above the vibrations, the mean gives a refractive index of 2.881, and the birefringence is 0.026, with the higher index for a field along c.", "Born charges in e, as means over directions: Cu +0.82, In1 +2.83 (principal values +2.62, +2.62 and +3.23), In2 +2.81, Te1 −2.14 (principal values −2.68, −2.61 and −1.14), Te2 −1.58 (principal values −2.57, −1.42 and −0.75).", "Where the gap without exact exchange is narrow or closed, as it is here, HSE06's electronic permittivity can be far off.", "The remaining notes are on the crystal's structure and ground state.", "The crystal lies 7 meV per atom above another structure of this formula, one from the Materials Project in space group C2."]}, "run_times": {"this_property": ["HSE06 single point (14 atoms, 16 k-points): 40 s on 16 vCPUs (Intel Xeon).", "HSE06 DFPT permittivity and Born charges with their ground state (14 atoms, 16 k-points): 13 min on 32 vCPUs (Intel Xeon).", "r²SCAN DFPT permittivity and Born charges with their ground state (14 atoms, 16 k-points): 2.6 min on 16 vCPUs (Intel Xeon).", "r²SCAN DFPT permittivity and Born charges with their ground state (14 atoms, 72 k-points, further k-points of its own for the field's response): 3.2 min on 16 vCPUs (Intel Xeon).", "Together these used 8.6 vCPU-hours."]}}